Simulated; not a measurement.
{"formula": "CaHfNi2", "space_group": "P4/mmm", "property": "plasma frequency and Fermi velocity", "method": {"name": "r²SCAN", "program": "The DFT code and BoltzTraP2 26.3.1", "known_error": "In our tests on 28 metals, its plasma frequencies missed the measured ones by 13% in the median and were mostly too high, most of all in the magnets Fe and FeSn, at 1.7 and 2.6 times the measured."}, "notes": ["BoltzTraP2 interpolated the bands from 660 irreducible k-points. The sums over the Fermi surface are at 300 K, without spin–orbit coupling. The plasma frequency is Drude's, unscreened. All electrons are taken to have one mean free path λ, which isn't calculated. Correlations that make electrons heavier are left out."], "structure": {"cell": {"a": 3.231, "c": 6.857}, "sites": [["Ca", "1a", 0, 0, 0], ["Hf", "1b", 0, 0, 0.5], ["Ni", "2h", 0.5, 0.5, 0.3065]], "relaxed_in": "r²SCAN", "starting_structure": "a calculated one from the Alexandria database"}, "values": {"plasma_frequency_eV": 4.58, "rms_fermi_velocity_1e5_m_per_s": 4.89, "resistivity_times_mean_free_path_1e-16_ohm_m2": 12.0, "lowest_plasma_frequency_eV": 3.93, "highest_plasma_frequency_eV": 4.88, "resistivity_times_mean_free_path_along_best_axis_1e-16_ohm_m2": 11.1, "resistivity_times_mean_free_path_along_worst_axis_1e-16_ohm_m2": 14.4}, "ground_state": {"method": "r²SCAN", "program": "dft", "energy_above_hull_meV_per_atom": 114, "magnetic_order": "none"}, "notes_on_the_results": {"notes": ["The plasma frequency is 4.88 eV in the ab plane and 3.93 along c, with a root mean square of 4.58. On their own k-mesh, these sums have 0.60 states per eV and atom at the Fermi level.", "The resistivity times λ is 11.1 × 10⁻¹⁶ Ω m² in the ab plane and 14.4 along c, with a harmonic mean of 12.0."]}, "run_times": {"this_property": ["r²SCAN single point with band energies, 5 runs (4 atoms, 576 k-points): from 15 s (bands at 108 k-points) to 27 s (bands at 320 k-points) on 4 vCPUs (Intel Xeon), summing to 1.9 min.", "BoltzTraP2, band interpolation and Boltzmann transport, 3 runs (4 atoms, 4 bands): from 5 s (264 irreducible k-points) to 9 s (660 irreducible k-points) on 4 vCPUs (AMD EPYC), summing to 20 s.", "Together these used 8.7 vCPU-minutes."]}}